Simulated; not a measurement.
{"formula": "Ca3MnO4", "space_group": "Pmmm", "property": "magnetic ground state among collinear orders", "method": {"name": "r²SCAN+U (U = 1.7 eV on Mn)", "program": "dft", "known_error": "On oxides and halides with a U in our tests, it told rightly whether a magnet has a net moment or is an antiferromagnet in 158 of 184, missed measured ordered moments by 0.3 μB on average, and gave an order to 10 of 11 that really have none. Its competing phases and elements may have used any of our builds. Put on one zero, their energies agreed within 0.13 meV per atom in nine of ten, but about one magnetic run in fifty ended in another state."}, "notes": ["The moments are spins alone, and a site's is that within a sphere whose radius is about 0.4 of its atom's shortest bond.", "In our tests on oxides of divalent Mn or Ni, the gap in r²SCAN with a U was mostly too narrow, by up to 1.8 eV."], "caution": "Some of these results are doubtful; see the notes after them.", "structure": {"cell": {"a": 3.324, "b": 4.726, "c": 6.64}, "sites": [["Ca", "1a", 0, 0, 0], ["Ca", "2t", 0.5, 0.5, 0.2563], ["Mn", "1c", 0, 0, 0.5], ["O", "1e", 0, 0.5, 0], ["O", "1g", 0, 0.5, 0.5], ["O", "2s", 0.5, 0, 0.2617]], "relaxed_in": "r²SCAN+U (U = 1.7 eV on Mn)", "starting_structure": "a calculated one from the Open Quantum Materials Database"}, "values": {"magnetic_order": "antiferromagnetic", "kind_of_order_is_decided_in_this_method": true, "net_moment_μB_per_formula_unit": 0.0, "site_moments_μB": {"Mn": [4.33, -4.33]}, "list_of_orders": [{"order": "the ground state's order (spins opposed in all of the Mn–Mn pairs at 3.33 Å, all at 4.73 Å, all at 6.64 Å and none at 6.66 Å)", "energy_meV_per_magnetic_atom": -12.4}, {"order": "spins opposed in all of the Mn–Mn pairs at 3.33 Å, all at 4.73 Å, none at 6.64 Å and none at 6.66 Å", "energy_meV_per_magnetic_atom": -12.3}, {"order": "spins opposed in none of the Mn–Mn pairs at 3.33 Å, all at 4.73 Å, all at 6.64 Å and none at 6.66 Å", "energy_meV_per_magnetic_atom": -10.7}, {"order": "spins opposed in none of the Mn–Mn pairs at 3.33 Å, all at 4.73 Å, none at 6.64 Å and none at 6.66 Å", "energy_meV_per_magnetic_atom": -10.5}, {"order": "parallel spins", "energy_meV_per_magnetic_atom": 0}]}, "ground_state": {"method": "r²SCAN+U", "program": "dft", "energy_above_hull_meV_per_atom": 21}, "notes_on_the_results": {"notes": ["By their coarse meshes of k-points, the list's energies can be several meV off.", "Spins are opposed in all of the Mn–Mn pairs at 3.32 Å and in all at 4.73 Å. The spins form alternating (111) layers, 2.5 Å apart. The pairs that O bridges at over 140° are Mn–O–Mn at 4.73 Å (180°), all opposed.", "This is the lowest state found from nine collinear starts. The list's distances and energies, per Mn, are from rougher runs with fewer k-points, on the structure relaxed from parallel spins. With the two compared states relaxed and with the full k-points, this state lies 12.5 meV per Mn below parallel spins. The list leaves out further states, from −1.8 up."]}}